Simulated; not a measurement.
{"formula": "WOCl4", "space_group": "I4", "property": "relaxed structure and formation energy", "method": {"name": "r²SCAN+rVV10", "program": "dft", "known_error": "On crystals of molecules or chains in our tests, it missed measured formation enthalpies by 0.07 eV per atom and volumes by 3% on average. Its competing phases and elements may have used any of our builds. Put on one zero, their energies agreed within 0.13 meV per atom in nine of ten, but about one magnetic run in fifty ended in another state."}, "notes": ["A learned potential took the relaxation's first steps, and DFT finished it. No distortion of lower symmetry was looked for, except any that an order of spins or orbitals brings, so the crystal may be unstable against one.", "The values with spin–orbit coupling rest on a further run, with no atom moved. All the others leave it out.", "The hull is built from a list of measured and predicted phases of these elements, in the same method. Most of those were relaxed by a learned potential and then loosely by DFT, which in a few left the potential's cell as it was.", "Without a U, a chloride of W may be bound much too strongly: in our one test, r²SCAN+rVV10 made the formation energy of WCl₅ 25% more negative than its measured enthalpy (NIST-JANAF tables).", "In our tests the cohesive energies of 22 transition metals missed by 0.4 eV per atom on average, and a compound carries its elements' errors in proportion.", "The formation energy is relative to bcc W, O₂ molecules and Cl₂ molecules.", "The gap of a halide in r²SCAN+rVV10 is typically 25 to 35% too narrow, by our tests."], "caution": "Some of these results are doubtful; see the notes after them.", "structure": {"cell": {"a": 8.429, "c": 3.901}, "sites": [["W", "2a", 0, 0, 0], ["O", "2a", 0, 0, 0.4438], ["Cl", "8c", 0.0705, 0.7396, 0.9256]], "relaxed_in": "r²SCAN+rVV10", "before_relaxation": {"source": "a measured one from the Crystallography Open Database", "space_group": "I4", "cell": {"a": 8.48, "c": 3.995}, "sites": [["W", "2a", 0, 0, 0], ["O", "2a", 0, 0, 0.455], ["Cl", "8c", 0.0669, 0.7416, 0.9211]]}}, "values": {"formation_energy_eV_per_atom": -1.439, "energy_above_hull_meV_per_atom": 0, "cohesive_energy_eV_per_atom": 4.19, "band_gap_eV": 2.12, "gap_is_direct": false, "least_direct_gap_eV": 2.25, "density_g_per_cm3": 4.09, "volume_Å3_per_atom": 23.09, "magnetic_order": "none", "formation_energy_with_spin_orbit_eV_per_atom": -1.43, "band_gap_with_spin_orbit_eV": 2.07, "least_direct_gap_with_spin_orbit_eV": 2.17, "dimensions_of_bonding": 1, "is_polar": true, "nearest_neighbours_Å": {"W–O": 1.73, "W–Cl": 2.29}, "neighbours": {"W": "2 O at 1.73 and 2.17 Å and 4 Cl at 2.29 Å [WO₂Cl₄ octahedron, uneven bonds, angles 83 to 97°]", "O": "2 W at 1.73 and 2.17 Å (180° apart)", "Cl": "1 W at 2.29 Å"}, "shortest_distances_of_other_pairs_Å": {"W–W": 3.9}, "lowest_mixture_of_other_formulas": [{"formula": "WCl6", "space_group": "R-3", "share_of_atoms": 0.583, "formation_energy_eV_per_atom": -1.119, "structure_is_from": "the Materials Project"}, {"formula": "WO2Cl2", "space_group": "Cc", "share_of_atoms": 0.417, "formation_energy_eV_per_atom": -1.815, "structure_is_from": "our own calculations"}], "energy_above_that_mixture_meV_per_atom": -30}, "measured": ["Measured at an unlisted temperature: a = 8.480 Å and c = 3.995 Å (Hess and Hartung, Zeitschrift für anorganische und allgemeine Chemie 344, 157, 1966; COD 1537407). The relaxed volume is 3.5% smaller. In the measured cell, the relaxed fractional coordinates put every atom within 0.05 Å of its measured place.", "Measured: density 3.95 g/cm³ (tetragonal).", "Measured: density 3.971 g/cm³ (tetragonal, X-ray density).", "Measured: formation enthalpy -671.1 kJ/mol (298.15 K).", "Measured: formation enthalpy -671.1 kJ/mol, or -1.159 eV/atom (298.15 K).", "Measured: formation enthalpy -689 kJ/mol, or -1.19 eV/atom (tetragonal).", "Measured: volume 23.94 Å³/atom (diffraction)."], "notes_on_the_results": {"notes": ["Through its 2 O and 4 Cl, W shares corners with 2 W (W–O–W 180°).", "The strongest bonds, judged by their lengths, form chains, and the shortest contact between those is Cl–Cl at 3.56 Å.", "Learned potentials relaxed some other structures of this formula and put them higher, and DFT didn't calculate them, so one may still be lower.", "No moments survive from a start with parallel spins.", "The band gap is indirect, from a point near k = (0.02, 0.71, 0) to Γ. The least direct gap lies at Γ. Here k is in the reciprocal axes of the conventional cell."]}, "run_times": {"relaxation_and_ground_state": ["r²SCAN+rVV10 single point, 2 runs (6 atoms): 6 s (45 k-points) and 12 s (81 k-points, spin-polarised) on 4 vCPUs (AMD EPYC).", "r²SCAN+rVV10 relaxation (6 atoms, 81 k-points, 8 steps): 7 s on 4 vCPUs (AMD EPYC).", "r²SCAN+rVV10 relaxation (6 atoms, 320 k-points, 2 steps): 4 s on 16 vCPUs (AMD EPYC).", "r²SCAN+rVV10 single point with band energies, 3 runs (6 atoms, 81 k-points): from 4 s (bands at 10 k-points) to 15 s (bands at 80 k-points) on 4 vCPUs (AMD EPYC), summing to 28 s.", "r²SCAN+rVV10+SOC single point with band energies (6 atoms, 45 k-points, bands at 10 k-points): 12 s on 4 vCPUs (AMD EPYC).", "Together these used 5.4 vCPU-minutes."]}}